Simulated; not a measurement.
{"formula": "ScCu4P2", "space_group": "R-3m", "property": "Bader charges", "method": {"name": "r²SCAN, with Bader's analysis of the density", "program": "our DFT code", "known_error": "In our tests on over 100 crystals, our DFT code's and VASP's mean charges of an element differed by 0.01 e in the median, and by about 0.3 e at most, in perchlorates, where our DFT code's match a calculation with all the electrons."}, "notes": ["Sites are numbered by element in the order of the structure's list, and are given only where an element's atoms differ by 0.05 e or more.", "A Bader charge is not an oxidation state: in a salt it's usually smaller, and in an alloy it also counts how the atoms share the space.", "Our own script averages the atoms' charges, and gives any maximum of the density on a bond between two like atoms of a non-metal or metalloid to those atoms.", "Electrons between the atoms, as in an electride, count as an atom's unless the density has a maximum there."], "structure": {"cell": {"a": 3.923, "c": 21.097}, "sites": [["Sc", "3a", 0, 0, 0], ["Cu", "6c", 0, 0, 0.1474], ["Cu", "6c", 0, 0, 0.4288], ["P", "6c", 0, 0, 0.2586]], "relaxed_in": "r²SCAN", "starting_structure": "a calculated one from the Alexandria database"}, "values": {"mean_charges_e": {"Sc": 1.63, "Cu": 0.13, "P": -1.07}, "charges_of_unlike_sites_e": {"Cu1": 0.17, "Cu2": 0.09}, "mean_basin_volumes_Å3": {"Sc": 10.8, "Cu": 11.4, "P": 18.6}}, "ground_state": {"method": "r²SCAN", "program": "our DFT code", "energy_above_hull_meV_per_atom": 62, "magnetic_order": "none"}, "notes_on_the_results": {"notes": ["The remaining notes are on the crystal's structure and ground state.", "Another structure of this formula, one from Alexandria in space group P4_2/mnm, lies 54 meV per atom below the crystal."]}, "run_times": {"this_property": ["Our DFT code, r²SCAN single point with Bader charges (7 atoms, 1,323 k-points): 37 s on 4 vCPUs (Intel Xeon)."]}}